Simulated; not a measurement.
{"formula": "YAl3N4", "space_group": "Cm", "property": "a dopant's or impurity's charge states, levels and formation energy", "of": {"defect": "Sr on Y's site"}, "series": ["Guests on Y's site in YAl3N4 (Cm)", "Sr on Y's site in different crystals"], "results": {"r²SCAN": {"method": {"name": "r²SCAN supercell at one k-point, searched from several starting structures in PBEsol, with more supplied afterwards, corrected for its size, and set against HSE06's band edges, with the energies of the states that are stable or nearly so from a larger supercell of 144 atoms", "program": "VASP 6.6.1 for the supercells and the alignment of the band edges, and our DFT code for the host's permittivities, gap in HSE06 and competing phases, with our own scripts for the search, the relaxations and the size correction", "known_error": "As it's run here, 23 levels of single acceptors were 0.20 eV from measured ones on average, or 48% of their mean depth, and mostly too deep. It gave no value for 1 more, which may be the harder ones. The tests of the method as it's run here weren't blind: the calculation, and our rules for which values count, were refined after results on those cases had been seen, though nothing was fitted to them. With earlier builds and no larger supercell, a blind test missed our pass mark on 15 acceptors, whose depths were 0.20 eV from measured ones on average (75% of the mean depth), and mostly too large. Localised holes have come out as much as 0.8 eV too deep, which for Zn in Ga₂O₃ was 108% of the measured depth. Formation energies were checked only for 8 interstitial 3d metals in Si, and were 0.43 eV (16%) from measured ones on average, and mostly too low.", "formation_energies": "They are VASP's, all shifted by under 0.01 eV, which is our DFT code's difference from it on single points at a charge of −1, each with its own elements. That is because VASP's PAW files here are lighter."}, "values": {"host_band_gap_in_HSE06_eV": 3.71, "stable_charges": [1, 0, -1], "further_charges_may_be_stable": true, "transition_levels": [{"charges": "+1/0", "above_valence_band_eV": null, "below_conduction_band_eV": null}, {"charges": "0/-1", "rests_on": "the carrier's orbital in the distorted cell without it, which avoids self-interaction", "above_valence_band_eV": 1.18, "below_conduction_band_eV": 2.53, "kind": "hole localised at the defect"}], "formation_energy_with_fermi_level_at_valence_band_top_eV": {"+1": 2.35, "0": 2.43, "-1": 3.61}, "formation_energy_with_fermi_level_in_mid_gap_eV": 1.76, "growth_for_these_energies": {"favours_the_defect": "most", "chemical_potentials_from_elements_at_0_K_eV": {"Sr": -0.75, "Y": -2.89}, "in_equilibrium_with": ["the phases into which the crystal would decompose, in its place", "N₂ gas at 1000 K and 1 bar", "solid Sr₃Al₃N₅ from the Materials Project", "solid AlN from the Materials Project", "solid YN from the Materials Project"]}, "unpaired_electrons": {"+1": 0, "0": 1, "-1": 0}, "capture_of_a_carrier": {"charge_before": 0, "captures": "electron", "zero_phonon_line_eV": 2.53, "relaxation_energy_eV": 0.7, "mean_phonon_energy_meV": 65, "huang_rhys_factor": 10.6, "classical_barrier_to_nonradiative_capture_eV": 1.2, "emission_peak_if_radiative_eV": 1.83, "emission_width_at_300_K_eV": 0.54}}, "bader_charges": {"method": "Bader's partition of r²SCAN's density in our DFT code, on VASP's structures and spins, in units of e. They are usually much smaller than formal charges.", "by_the_cell's_charge": {"+1": {"guest": 1.38, "atom_that_it_replaces": 1.93, "nearest_neighbours": [{"element": "N", "count": 4, "mean_charge": -2.09, "in_the_perfect_crystal": -2.27}]}, "−1": {"guest": 1.37, "atom_that_it_replaces": 1.93, "nearest_neighbours": [{"element": "N", "count": 4, "mean_charge": -2.3, "in_the_perfect_crystal": -2.27}]}}}, "second_code": {"method": "Our DFT code repeated the stable states in r²SCAN as single points on VASP's structures and spins, with its own PAW files and its own energies of the elements. It then searched each for a lower electronic state, with the spin free and the atoms held. The structures, the band edges, any change in a larger supercell and any hydrogen-like estimate are taken from the first calculation, so those aren't checked. For a localised carrier only the closed shell at its structure was repeated, since its energy is taken from that.", "levels_above_valence_band": {"(0/−1)": {"VASP_eV": 1.18, "dft_eV": 1.18, "difference_as_percent_of_the_gap": -0.2}}, "formation_energy_from_the_elements_in_mid_gap": {"VASP_eV": 3.9, "dft_eV": 3.9, "difference_as_percent": 0.1}, "search_by_charge": {"+1": "It found no state more than 0.05 eV lower.", "−1": "It found no state more than 0.05 eV lower."}}}, "HSE06": {"method": {"name": "HSE06 supercell at one k-point, with the atoms relaxed from where r²SCAN left them after a search in PBEsol, and from its own state with a further hole, and from the structures that were supplied afterwards, and corrected for its size, with r²SCAN's changes of energy in a larger supercell of 144 atoms", "program": "Our DFT code, after the semilocal runs in VASP 6.6.1, with our own scripts for the search, the relaxations and the size correction", "known_error": "As it's run here, 22 levels of single acceptors were 0.12 eV from measured ones on average, or 29% of their mean depth. It gave no value for 2 more, which may be the harder ones. The tests of the method as it's run here weren't blind: the calculation, and our rules for which values count, were refined after results on those cases had been seen, though nothing was fitted to them. It usually binds a localised hole less deeply than the study in r²SCAN does."}, "values": {"host_band_gap_eV": 3.73, "stable_charges": [3, 0, -1], "further_charges_may_be_stable": true, "transition_levels": [{"charges": "+3/0", "above_valence_band_eV": 0.58, "below_conduction_band_eV": 3.15}, {"charges": "0/-1", "above_valence_band_eV": 1.06, "below_conduction_band_eV": 2.67}], "capture_of_a_carrier": {"charge_before": 0, "captures": "electron", "zero_phonon_line_eV": 2.67, "relaxation_energy_eV": 0.86, "mean_phonon_energy_meV": 66, "huang_rhys_factor": 12.9, "classical_barrier_to_nonradiative_capture_eV": 0.96, "emission_peak_if_radiative_eV": 1.82, "emission_width_at_300_K_eV": 0.61}}}, "DD-RSH-CAM": {"method": {"name": "DD-RSH-CAM supercell at one k-point, with the atoms relaxed from where r²SCAN left them after a search in PBEsol, and from its own state with a further hole, and from the structures that were supplied afterwards, and corrected for its size, with r²SCAN's changes of energy in a larger supercell of 144 atoms", "program": "Our DFT code, after the semilocal runs in VASP 6.6.1, with our own scripts for the search, the relaxations and the size correction", "known_error": "As it's run here, 20 levels of single acceptors were 0.53 eV from measured ones on average, or 122% of their mean depth, and mostly too deep. We count that as a miss. It gave no value for 4 more, which may be the harder ones. The tests of the method as it's run here weren't blind: the calculation, and our rules for which values count, were refined after results on those cases had been seen, though nothing was fitted to them. Localised holes have come out over 1 eV too deep, which for Li in MgO is over 150% of the measured depth."}, "values": {"host_band_gap_eV": 4.26, "stable_charges": [3, 1, 0, -1], "further_charges_may_be_stable": true, "transition_levels": [{"charges": "+3/+1", "above_valence_band_eV": 1.09, "below_conduction_band_eV": 3.17}, {"charges": "+1/0", "above_valence_band_eV": 1.11, "below_conduction_band_eV": 3.15}, {"charges": "0/-1", "above_valence_band_eV": 1.61, "below_conduction_band_eV": 2.65}], "capture_of_a_carrier": {"charge_before": 0, "captures": "electron", "zero_phonon_line_eV": 2.65, "relaxation_energy_eV": 0.88, "mean_phonon_energy_meV": 67, "huang_rhys_factor": 13.2, "classical_barrier_to_nonradiative_capture_eV": 0.89, "emission_peak_if_radiative_eV": 1.77, "emission_width_at_300_K_eV": 0.62}}}}, "agreement": "The functionals r²SCAN, HSE06 and DD-RSH-CAM agree that this defect can turn positive (a donor level) or negative (an acceptor level), but not on its charges: in r²SCAN it is stable at a charge of +1, 0 and −1; in HSE06 at +3, 0 and −1; in DD-RSH-CAM at +3, +1, 0 and −1. A level counts here however deep it is, and needn't dope the crystal. In r²SCAN a state at a disputed charge isn't counted, so that difference may not be real. Further charges may be stable in each. The one level that can be compared is (0/−1): r²SCAN, HSE06 and DD-RSH-CAM put it 32%, 28% and 38% of the way up their gaps, and differ by 10% of the gap. Levels that aren't settled in r²SCAN are left out of this comparison, and may differ more. These results aren't independent: they share the structures that were supplied, the hybrids otherwise start from r²SCAN's structures and spins, from each other's, or from their own with a further hole, and try no other charge, and r²SCAN takes HSE06's band edges. At a charge of +1 their spins differ, with a net moment of 0 μB in r²SCAN, 2 μB in HSE06 and 2 μB in DD-RSH-CAM.", "formation_energy_from_the_elements_in_mid_gap": {"about": "The guest comes from its element at 0 K, and any atom that it replaces returns to its own, so no compound limits their chemical potentials. The Fermi level is in the middle of HSE06's gap, and each method has its own lowest charge there. The elements have r²SCAN's structures and magnetic orders in each method, but for weak moments and moves worth under 0.05 eV, and any change that r²SCAN found in a larger supercell is added in each, unless the notes on HSE06 say otherwise. Unless it's noted otherwise, the r²SCAN and rev-vdW-DF2 values are VASP's, shifted by our DFT code's difference from it on single points in r²SCAN. The HSE06 value comes from the same code and supercells as its levels, with no dispersion forces. The rev-vdW-DF2 value comes from single points in VASP on r²SCAN's structures and spins, at each charge within 0.5 eV of the lowest in r²SCAN. HSE06's and rev-vdW-DF2's formation energies haven't been checked against measurements. HSE06's value rests on elemental Y, and a hybrid is poorly suited to a metal with partly filled d bands.", "r²SCAN": {"program": "VASP, shifted towards our DFT code", "charge": -1, "energy_eV": 3.9}, "HSE06": {"program": "our DFT code", "charge": -1, "energy_eV": 3.97, "by_charge_with_fermi_level_at_valence_band_top_eV": {"+3": 3.03, "0": 4.78, "−1": 5.84}}, "rev-vdW-DF2": {"program": "VASP, shifted towards our DFT code", "charge": -1, "energy_eV": 3.6}, "agreement": {"on_the_sign": "they agree", "spread_eV": 0.37, "spread_as_percent_of_the_mean_size": 10}}, "explaining_quantities": {"about": "These are for the first supercell, and the charges that came out stable, except those whose energy is only an estimate. Each functional relaxes from the last one's structure, and stops once it's predicted to gain under 8 meV more (16 in r²SCAN, after its first step), so distances may be a few hundredths of an Å off its own minimum, or still the last one's. One k-point can split bonds that should be equal, by as much as 6% for a soft centre in a narrow gap, and so a splitting of that size doesn't show a real distortion. A guest's move off its site may be false too. Orbitals are Kohn–Sham ones at the supercell's one k-point, which misses the band edges, and count from that functional's own valence-band top with no correction for the cell's charge, so they aren't transition levels. The nearest atoms needn't all be bonded.", "host_band_edges_on_r²SCAN's_structure_with_the_mean_potentials_aligned": {"r²SCAN": {"valence_band_top_eV": 0.0, "conduction_band_bottom_eV": 2.99}, "HSE06": {"valence_band_top_eV": -0.67, "conduction_band_bottom_eV": 3.04}}, "host_static_permittivity_in_r²SCAN_principal_values": [9.7, 9.8, 11.6], "r²SCAN": {"moments_and_shares": "within VASP's atomic spheres", "nearest_atoms_of_the_replaced_atom_Å": {"N": [2.13, 2.13, 2.2, 2.21]}, "by_charge": {"+1": {"nearest_atoms_Å": {"N": [2.28, 2.29, 2.4, 2.54]}, "guest_off_its_site_Å": 0.41, "largest_move_of_a_host_atom_Å": 0.77, "the_cell's_moment_μB": 0, "highest_filled_orbital": {"eV": 0.25, "percent_on_the_guest": 6}, "lowest_empty_orbital": {"eV": 3.01, "percent_on_the_guest": 5}}, "0": {"nearest_atoms_Å": {"N": [2.25, 2.26, 2.31, 2.35]}, "guest_off_its_site_Å": 0.17, "largest_move_of_a_host_atom_Å": 0.25, "percent_of_the_trapped_carrier_on_the_guest": 13}, "-1": {"no_atom_moved_in_this_functional": true, "nearest_atoms_Å": {"N": [2.27, 2.27, 2.33, 2.35]}, "guest_off_its_site_Å": 0.03, "largest_move_of_a_host_atom_Å": 0.16, "the_cell's_moment_μB": 0, "highest_filled_orbital": {"eV": 0.33, "percent_on_the_guest": 10}, "lowest_empty_orbital": {"eV": 3.79, "percent_on_the_guest": 1}}}}, "HSE06": {"moments_and_shares": "Hirshfeld's and Voronoi's, in our DFT code", "nearest_atoms_of_the_replaced_atom_Å": {"N": [2.12, 2.12, 2.19, 2.21]}, "by_charge": {"+3": {"nearest_atoms_Å": {"N": [2.22, 2.41, 2.42, 2.5]}, "guest_off_its_site_Å": 0.3, "largest_move_of_a_host_atom_Å": 1.91, "the_cell's_moment_μB": 2, "moment_on_the_guest_μB": 0.06, "highest_filled_orbital": {"eV": 0.26, "percent_on_the_guest": 2}, "lowest_empty_orbital": {"eV": 2.71, "percent_on_the_guest": 5}}, "0": {"nearest_atoms_Å": {"N": [2.25, 2.25, 2.32, 2.34]}, "guest_off_its_site_Å": 0.18, "largest_move_of_a_host_atom_Å": 0.28, "the_cell's_moment_μB": 1, "moment_on_the_guest_μB": 0.07, "highest_filled_orbital": {"eV": 0.19, "percent_on_the_guest": 4}, "lowest_empty_orbital": {"eV": 1.83, "percent_on_the_guest": 7}}, "-1": {"no_atom_moved_in_this_functional": true, "nearest_atoms_Å": {"N": [2.26, 2.26, 2.33, 2.35]}, "guest_off_its_site_Å": 0.03, "largest_move_of_a_host_atom_Å": 0.16, "the_cell's_moment_μB": 0, "highest_filled_orbital": {"eV": 0.33, "percent_on_the_guest": 6}, "lowest_empty_orbital": {"eV": 4.57, "percent_on_the_guest": 1}}}}, "DD-RSH-CAM": {"moments_and_shares": "Hirshfeld's and Voronoi's, in our DFT code", "nearest_atoms_of_the_replaced_atom_Å": {"N": [2.12, 2.12, 2.19, 2.21]}, "by_charge": {"+3": {"nearest_atoms_Å": {"N": [2.22, 2.4, 2.42, 2.51]}, "guest_off_its_site_Å": 0.28, "largest_move_of_a_host_atom_Å": 1.94, "the_cell's_moment_μB": 2, "moment_on_the_guest_μB": 0.05, "highest_filled_orbital": {"eV": 0.17, "percent_on_the_guest": 3}, "lowest_empty_orbital": {"eV": 3.45, "percent_on_the_guest": 13}}, "+1": {"nearest_atoms_Å": {"N": [2.24, 2.25, 2.33, 2.34]}, "guest_off_its_site_Å": 0.19, "largest_move_of_a_host_atom_Å": 0.24, "the_cell's_moment_μB": 2, "moment_on_the_guest_μB": 0.15, "highest_filled_orbital": {"eV": 0.05, "percent_on_the_guest": 4}, "lowest_empty_orbital": {"eV": 2.44, "percent_on_the_guest": 8}}, "0": {"nearest_atoms_Å": {"N": [2.25, 2.25, 2.32, 2.34]}, "guest_off_its_site_Å": 0.16, "largest_move_of_a_host_atom_Å": 0.27, "the_cell's_moment_μB": 1, "moment_on_the_guest_μB": 0.07, "highest_filled_orbital": {"eV": 0.19, "percent_on_the_guest": 4}, "lowest_empty_orbital": {"eV": 2.86, "percent_on_the_guest": 8}}, "-1": {"nearest_atoms_Å": {"N": [2.26, 2.26, 2.33, 2.34]}, "guest_off_its_site_Å": 0.03, "largest_move_of_a_host_atom_Å": 0.17, "the_cell's_moment_μB": 0, "highest_filled_orbital": {"eV": 0.32, "percent_on_the_guest": 6}, "lowest_empty_orbital": {"eV": 5.18, "percent_on_the_guest": 1}}}}}, "structure": {"host": {"relaxed_in": "r²SCAN", "relaxed_by": "our DFT code", "cell": {"a": 11.845, "b": 3.271, "c": 5.736, "beta": 118.34}, "sites": [["Y", "2a", 0, 0, 0], ["Al", "2a", 0.2359, 0, 0.8852], ["Al", "2a", 0.4979, 0, 0.4855], ["Al", "2a", 0.7508, 0, 0.414], ["N", "2a", 0.053, 0, 0.6809], ["N", "2a", 0.3036, 0, 0.2896], ["N", "2a", 0.5731, 0, 0.2669], ["N", "2a", 0.7878, 0, 0.784]], "starting_structure": "an ordered model of a disordered alloy, made by putting other elements into a structure from the Materials Project or the Crystallography Open Database and relaxing it with the learned potential PET-OMat"}, "defect_in_r²SCAN": {"supercell_vectors_Å": [[0.0, -9.812, 0.0], [9.133, 0.0, 5.029], [-8.634, -4.906, 5.067]], "the_16_nearest_atoms_from_the_guest_by_charge_Å": {"+1": [["N", -0.16, 1.64, 1.57], ["N", -0.15, -1.59, 1.64], ["N", -2.24, 0.07, -0.85], ["N", 1.64, 0.36, -1.91], ["N", 2.52, 0.08, 1.66], ["Al", 3.0, 0.15, -0.31], ["Al", 0.77, 1.96, -2.36], ["Al", -1.74, 0.06, -2.68], ["Y", -0.32, -3.18, 0.28], ["Al", 1.13, -1.63, -2.52], ["Al", 1.55, -1.55, 2.37], ["Al", 1.51, 1.7, 2.32], ["Y", -0.36, 3.33, 0.33], ["Al", -3.12, -1.53, -0.31], ["Al", -1.61, 1.62, 2.67], ["Al", -1.63, -1.56, 2.69]], "0": [["N", 0.32, 1.72, 1.43], ["N", 0.32, -1.72, 1.42], ["N", -1.96, 0.0, -1.22], ["N", 1.68, 0.0, -1.64], ["Al", -1.15, 1.65, 2.49], ["Al", -1.15, -1.66, 2.49], ["Al", -1.14, 0.0, -3.01], ["Al", -2.72, 1.71, -0.56], ["Al", -2.72, -1.71, -0.56], ["Y", 0.18, 3.26, 0.02], ["Y", 0.19, -3.26, 0.02], ["Al", 3.24, 0.0, -0.57], ["N", 2.99, 0.0, 1.49], ["Al", 2.01, -1.64, 2.11], ["Al", 2.01, 1.64, 2.11], ["Al", 1.56, 1.62, -2.57]], "-1": [["N", 0.19, -1.75, 1.43], ["N", 0.19, 1.75, 1.43], ["N", 1.6, 0.0, -1.7], ["N", -2.05, 0.0, -1.16], ["Al", 3.13, 0.0, -0.6], ["N", 2.84, 0.0, 1.47], ["Al", -1.3, 1.65, 2.47], ["Al", -1.3, -1.65, 2.47], ["Al", -1.37, 0.0, -2.95], ["Y", 0.03, 3.26, 0.0], ["Y", 0.03, -3.26, 0.0], ["Al", 1.88, -1.64, 2.1], ["Al", 1.88, 1.65, 2.1], ["Al", -2.81, -1.63, -0.58], ["Al", -2.81, 1.63, -0.59], ["Al", 1.41, 1.62, -2.6]]}}}, "notes": {"on all the methods": ["Charges from +3 to −1 were calculated, in a supercell of 72 atoms whose images lie 9.8 Å apart. There, at one mean-value k-point, away from Γ, VASP relaxed 78 defect structures with PBEsol, and then, with r²SCAN, the best at each charge that the defect held. A relaxation stops, often at its first step in the second functional, once it is predicted to gain under 4 meV more in the first or 8 meV in the second (16 after its first step), and that gain is counted. One that runs out of steps may have up to 50 meV left. The size correction (after Kumagai and Oba) uses a static permittivity of 9.7 to 11.6 by axis. Of the structures in PBEsol, 40 began from random distortions, at charges of +3, +2, +1 and −1, and 19 of these came to no usable end. Where PBEsol left other forms near the best there, the lowest few were relaxed in r²SCAN too. Last, three in PBEsol began from the best structure of a nearby charge. That stage, with its finds carried to nearby charges, lowered the first supercell's own state by 0.65 eV at +1. After all that, one more structure was supplied, since other runs of ours suggested a lower state or a further stable charge. At +3 there was one from an earlier pass of this study, which only a hybrid had reached. That one was relaxed in r²SCAN in the first supercell and, if it was sound there, in the larger one, which decides. ", "Only the nearest neighbours are listed, so longer bonds may be left out.", "Every value leaves out spin–orbit coupling, which in r²SCAN hardly changes the host's gap.", "The host was relaxed with its symmetry kept. On a coarser k-mesh that both codes took, VASP's gap with the supercell's PAW files differs from our DFT code's in HSE06 by −0.021 eV (−0.6%), and in DD-RSH-CAM by −0.032 eV (−0.8%).", "DD-RSH-CAM's share of exact exchange comes from the electronic permittivity in r²SCAN, and wasn't made self-consistent. Fitted to the screening in the random-phase approximation on r²SCAN's bands, its inverse range is 1.39 Å⁻¹.", "The search can still miss a lower structure. In 91 settled defects of a random sample, twelve further random starting structures at each charge that they held lowered the least energy at some Fermi level by over 0.1 eV in 11, in r²SCAN's first supercell. The median of those falls was 0.4 eV (17% of the gap), and the largest 1.9 eV. Counting unstable charges too, 27 of 424 states fell by over 0.1 eV. This record's values include no such further random structures.", "To scale any error here, 0.1 eV is 2.7% of this crystal's gap in HSE06. The tests and other runs of ours that the methods' notes cite mostly used earlier builds of the programs."], "on r²SCAN": ["Aligned by the mean electrostatic potential, HSE06's valence-band top lies 0.67 eV below r²SCAN's, and its conduction-band bottom 0.05 eV above r²SCAN's, whose gap is 2.99 eV with the supercell's settings. Unless it is said below, a deep level stays put while those edges move, so its depth changes by that edge's shift.", "With r²SCAN, VASP also relaxed the states that are stable or nearly so in a larger supercell, of 144 atoms whose images lie 12.4 Å apart, and corrected them likewise. That changed their energies by +0.25 eV at +1, −0.02 eV at 0 with the hole trapped and −0.02 eV at −1. The results include those changes, while the structures and the relaxation that follows a capture are the first cell's. Any other charge takes the change of the nearest one that was repeated without a trapped carrier. Counting from the valence-band top, the first cell alone gave (+1/0) unsettled at 0.35 eV; (0/−1) at 1.19 eV.", "The level (+1/0) isn't settled, since if the localised hole comes out too deep, it comes out too near the valence band. The crossing (+1/−1) doesn't depend on that, and lies 0.63 eV above the valence-band top. At the level (0/−1) the hole is localised on a single N (one with 3 Al and 1 Sr neighbours). Its energy is taken from the orbital that it empties, in the distorted cell with that orbital filled, since r²SCAN would spread it out, and moves with the valence-band top from r²SCAN to HSE06.", "At a charge of −1, it has 4 N at 2.27 to 2.35 Å, where Y had 4 N at 2.12 to 2.21 Å. At a charge of +1, it has 4 N at 2.28 to 2.54 Å, where Y had 4 N at 2.12 to 2.21 Å, and lies 0.4 Å off the site, and 2 N atoms have moved 0.6 to 0.8 Å off their sites, and two N have formed a bond of 1.63 Å. At a charge of 0 the defect has the localised hole. 54% of its orbital is on one N, with 13% on one Sr and 11% on another N nearby. The first N's 3 bonds to Al, of 1.89 to 1.92 Å, lengthen by between 0.05 and 0.09 Å, and its bond to Sr, of 2.35 Å, shortens by 0.04 Å.", "These energies put the crystal 276 meV per atom above its competing phases of other formulas, so it is taken as level with them, which narrows the chemical potentials' range or fixes them.", "At a charge of 0 the defect can capture an electron from the conduction-band bottom, which frees 2.53 eV. The atoms then move, by 1.9 amu^½ Å in mass-weighted distance, and give 0.70 eV to phonons, so the emission peaks at 1.83 eV. Of that relaxation, 0.19 eV is the correction for the cell's size, mostly for the ions' polarisation beyond it. The motion and its forces are only those within the cell. By the forces that set off that motion, the phonons' mean energy is 65 meV, and so the Huang–Rhys factor is 11. That makes the band 0.50 eV wide at half its height in the cold, and 0.54 eV at 300 K. The two states' parabolas cross 1.2 eV up, which is the classical barrier to capture without light. Any error in HSE06's gap passes into these energies. Stiff modes rule the phonons' mean energy, so the Huang–Rhys factor is a lower bound. In our tests of an earlier version of this method in GaN, emission peaks were 0.15 to 0.9 eV too low, or 4 to 26% of its gap.", "These further numbers aren't settled. A state at a charge of +3 isn't counted, since this method can't put a further, loosely held hole on the same footing as the trapped first one. If it is counted, then by r²SCAN's own states, at +3, +2, +1, 0 and −1, without the trapped one, (+3/−1) lies 0.68 eV above the valence-band top.", "By this method a hole also traps itself in the perfect crystal, by perhaps 0.18 eV, so no more than the rest of its depth binds it to the defect.", "These numbers aren't settled, and are only for information. Counted from the valence-band top, the runs put the level (+1/0) at 0.08 eV.", "N₂ is taken as no richer than at 1000 K and 1 bar, and all else is at 0 K. With the Fermi level less than 0.10 eV below the conduction-band bottom its energy is below zero, so it would form until it had pushed the Fermi level back. No growth is in equilibrium with so unstable a crystal. ", "HSE06 often makes so wide a gap too narrow, by a few tenths of an eV or, in the widest, by over 2 eV, so levels may lie further from one edge or both than is given, and one just inside the true gap may be missed. The edges' error also passes into the formation energies of charged states, and of those with a shallow or localised carrier.", "The chemical potentials rest on energies at 0 K in r²SCAN, by our DFT code, of the elements, the host and any competing phases, each relaxed within its symmetry and searched for lower magnetic states in small cells. Those phases were picked from lists of known and predicted crystals by earlier calculations and learned potentials' estimates, so one may have been missed. Unmeasured cells that seem to be only the host with a little of the guest weren't counted.", "The potentials depend on a compound of which our lists have no measured structure. If it isn't really so stable, the defect would usually cost less.", "This Sr has no valence electron left to give once the defect's charge is −1, so at +1 the further holes are on the host's atoms."], "on HSE06": ["Our DFT code then relaxed the perfect cell and eight of the defect's structures in HSE06, on the same lattice. The perfect cell's atoms moved by up to 0.01 Å, which gained 0.02 eV, and the defect's structures were given the same moves beforehand. The valence-band top and the gap of 3.73 eV are HSE06's by our DFT code for the crystal's own cell, whose atoms were relaxed likewise, but on a k-mesh and with its symmetry kept. That widened the gap by 0.02 eV.", "At each structure's end our DFT code searched for a lower electronic state, with the net spin free. The atoms were held in that search, so it can miss a state that is lower only once they have moved. For the states that count it found none more than 0.03 eV lower.", "At a charge of +1 the defect was also relaxed from this hybrid's state at a charge of 0, with a further hole put on another N nearby, which gave the state that counts, whose gain on relaxing is from there. It takes the larger supercell's change at 0, whatever is said of its own charge. Last, this hybrid relaxed the defect straight from each supplied structure. At +3 that gave no clearly lower state that is counted.", "With r²SCAN, VASP also relaxed the states that are stable or nearly so in a larger supercell, of 144 atoms whose images lie 12.4 Å apart, and corrected them likewise. That changed their energies by +0.25 eV at +1, −0.02 eV at 0 and −0.02 eV at −1. HSE06 wasn't run in that cell, and its energies at those charges are given the same changes. Any other charge takes the change of the nearest one that was repeated without a trapped carrier. Where its own hole is spread and not trapped, that state takes the change of the one without it. But the hybrid's state takes +0.09 eV at +3 instead, which is r²SCAN's change for another of its structures or spins.", "As the Fermi level rises through the gap, the defect's charge goes from +3 to 0, then −1. (+3/0) lies 0.58 eV above the valence-band top and 3.15 eV below the conduction-band bottom. It takes more than one electron at once (negative U), and there the charge +2 lies 0.50 eV higher and +1 lies 0.01 eV higher. (0/−1) lies 1.06 eV above the valence-band top and 2.67 eV below the conduction-band bottom.", "Counting from the valence-band top, the study from r²SCAN's energies, in HSE06's gap of 3.71 eV on r²SCAN's structure, has (+1/0) unsettled at 0.08 eV; (0/−1) at 1.18 eV. That study's energy at a charge of 0 isn't plain r²SCAN's, whose self-interaction tends to spread a carrier. The trapped hole's energy is taken from its orbital, as calculated in the same structure without that carrier.", "At a charge of −1, it has 4 N at 2.26 to 2.35 Å, where Y had 4 N at 2.12 to 2.21 Å. At a charge of 0, with one unpaired electron and 62% of the atoms' spin on one N, it has 4 N at 2.25 to 2.34 Å, where Y had 4 N at 2.12 to 2.21 Å. At a charge of +3, with two unpaired electrons and 75% of the atoms' spin on two N, it has 4 N at 2.22 to 2.50 Å, where Y had 4 N at 2.12 to 2.21 Å, and lies 0.3 Å off the site, and one N atom has moved 1.9 Å off its site, and two N have formed a bond of 1.27 Å.", "The defect's own relaxation in HSE06 gained 0.04 eV at +3, 0.04 eV at +2, 0.88 eV at +1, 0.02 eV at 0 and 0.00 eV at −1. With self-interaction taken out, the study in r²SCAN traps a hole 1.18 eV from the valence-band top, at a charge of 0. Methods can differ by half an eV or more on such a carrier, even on one structure.", "At a charge of 0 the defect can capture an electron from the conduction-band bottom, which frees 2.67 eV. The atoms then move, by 2.1 amu^½ Å in mass-weighted distance, and give 0.86 eV to phonons, so the emission peaks at 1.82 eV. Of that relaxation, 0.18 eV is the correction for the cell's size, mostly for the ions' polarisation beyond it. The motion and its forces are only those within the cell. By the forces that set off that motion, the phonons' mean energy is 66 meV, and so the Huang–Rhys factor is 13. That makes the band 0.56 eV wide at half its height in the cold, and 0.61 eV at 300 K. The two states' parabolas cross 0.96 eV up, which is the classical barrier to capture without light. Any error in HSE06's gap passes into these energies. Stiff modes rule the phonons' mean energy, so the Huang–Rhys factor is a lower bound. This hybrid's light, as it's calculated here, wasn't checked against measurement.", "HSE06 often makes so wide a gap too narrow, by a few tenths of an eV or, in the widest, by over 2 eV, so levels may lie further from one edge or both than is given, and one just inside the true gap may be missed.", "The search can miss holes that are trapped on separate anions, and the hybrid was given a further start for them only where its notes say so, on one choice of atoms. So a state with several holes may lie lower than any here, by some tenths of an eV or more, which would move or add levels on the valence band's side.", "A further hole began with its spin parallel to the others. "], "on DD-RSH-CAM": ["Our DFT code then relaxed the perfect cell and eight of the defect's structures in DD-RSH-CAM, on the same lattice. The perfect cell's atoms moved by up to 0.01 Å, which gained 0.03 eV, and the defect's structures were given the same moves beforehand. The valence-band top and the gap of 4.26 eV are DD-RSH-CAM's by our DFT code for the crystal's own cell, whose atoms were relaxed likewise, but on a k-mesh and with its symmetry kept. That widened the gap by 0.04 eV. DD-RSH-CAM's share of exact exchange falls from 100% at short range to 20% at long range, which is the inverse of the crystal's electronic permittivity, and is half way between at 0.3 Å.", "At each structure's end our DFT code searched for a lower electronic state, with the net spin free. The atoms were held in that search, so it can miss a state that is lower only once they have moved. For the states that count it found none more than 0.03 eV lower.", "At a charge of +1 the defect was also relaxed from this hybrid's state at a charge of 0, with a further hole put on another N nearby, which gave the state that counts, whose gain on relaxing is from there. It takes the larger supercell's change at 0, whatever is said of its own charge. Last, this hybrid relaxed the defect straight from each supplied structure. At +3 that gave no clearly lower state that is counted.", "With r²SCAN, VASP also relaxed the states that are stable or nearly so in a larger supercell, of 144 atoms whose images lie 12.4 Å apart, and corrected them likewise. That changed their energies by +0.25 eV at +1, −0.02 eV at 0 and −0.02 eV at −1. DD-RSH-CAM wasn't run in that cell, and its energies at those charges are given the same changes. Any other charge takes the change of the nearest one that was repeated without a trapped carrier. Where its own hole is spread and not trapped, that state takes the change of the one without it. But the hybrid's state takes +0.09 eV at +3 instead, which is r²SCAN's change for another of its structures or spins.", "As the Fermi level rises through the gap, the defect's charge goes from +3 to +1, then 0, then −1. (+3/+1) lies 1.09 eV above the valence-band top and 3.17 eV below the conduction-band bottom. It takes more than one electron at once (negative U), and there the charge +2 lies 0.62 eV higher. (+1/0) lies 1.11 eV above the valence-band top and 3.15 eV below the conduction-band bottom. (0/−1) lies 1.61 eV above the valence-band top and 2.65 eV below the conduction-band bottom.", "Counting from the valence-band top, the study from r²SCAN's energies, in HSE06's gap of 3.7 eV, has (+1/0) unsettled at 0.08 eV; (0/−1) at 1.18 eV. That puts (0/−1) 2.53 eV below HSE06's conduction-band bottom. That study's energy at a charge of 0 isn't plain r²SCAN's, whose self-interaction tends to spread a carrier. The trapped hole's energy is taken from its orbital, as calculated in the same structure without that carrier.", "At a charge of −1, it has 4 N at 2.26 to 2.34 Å, where Y had 4 N at 2.12 to 2.21 Å. At a charge of 0, with one unpaired electron and 68% of the atoms' spin on one N, it has 4 N at 2.25 to 2.34 Å, where Y had 4 N at 2.12 to 2.21 Å. At a charge of +1, with two unpaired electrons and 68% of the atoms' spin on two N, it has 4 N at 2.24 to 2.34 Å, where Y had 4 N at 2.12 to 2.21 Å. At a charge of +3, with two unpaired electrons and 77% of the atoms' spin on two N, it has 4 N at 2.22 to 2.51 Å, where Y had 4 N at 2.12 to 2.21 Å, and lies 0.3 Å off the site, and one N atom has moved 1.9 Å off its site, and two N have formed a bond of 1.27 Å.", "The defect's own relaxation in DD-RSH-CAM gained 0.08 eV at +3, 0.06 eV at +2, 0.85 eV at +1, 0.02 eV at 0 and 0.00 eV at −1. With self-interaction taken out, the study in r²SCAN traps a hole 1.18 eV from the valence-band top, at a charge of 0. Methods can differ by half an eV or more on such a carrier, even on one structure.", "At a charge of 0 the defect can capture an electron from the conduction-band bottom, which frees 2.65 eV. The atoms then move, by 2.0 amu^½ Å in mass-weighted distance, and give 0.88 eV to phonons, so the emission peaks at 1.77 eV. Of that relaxation, 0.19 eV is the correction for the cell's size, mostly for the ions' polarisation beyond it. The motion and its forces are only those within the cell. By the forces that set off that motion, the phonons' mean energy is 67 meV, and so the Huang–Rhys factor is 13. That makes the band 0.57 eV wide at half its height in the cold, and 0.62 eV at 300 K. The two states' parabolas cross 0.89 eV up, which is the classical barrier to capture without light. Any error in DD-RSH-CAM's gap passes into these energies. Stiff modes rule the phonons' mean energy, so the Huang–Rhys factor is a lower bound. This hybrid's light, as it's calculated here, wasn't checked against measurement.", "In the study in r²SCAN, the last hole at a charge of +1 is bound hardly more deeply, if at all, than one that traps itself in the perfect crystal, which gains perhaps 0.18 eV with its self-interaction avoided. So it may belong or pass to the host, and that charge may not be stable.", "The search can miss holes that are trapped on separate anions, and the hybrid was given a further start for them only where its notes say so, on one choice of atoms. So a state with several holes may lie lower than any here, by some tenths of an eV or more, which would move or add levels on the valence band's side.", "A further hole began with its spin parallel to the others. "]}, "run_times": ["HSE06 single point, with a search for lower states, in our DFT code, 2 runs (72 atoms): 86 to 175 s each on 8 vCPUs (AMD EPYC).", "HSE06 relaxation, with a search for lower states, in our DFT code, 9 runs (72 atoms): 117 to 2,218 s each on 8 vCPUs (AMD EPYC, Intel Xeon).", "HSE06 band edges of the host in our DFT code (8 atoms): 15 s on 16 vCPUs (AMD EPYC).", "HSE06 relaxation of the host's own cell in our DFT code (8 atoms): 34 s on 8 vCPUs (AMD EPYC).", "HSE06 band edges of the host in our DFT code (8 atoms): 35 s on 8 vCPUs (Intel Xeon).", "DD-RSH-CAM single point, with a search for lower states, in our DFT code, 2 runs (72 atoms): 127 to 261 s each on 8 vCPUs (AMD EPYC).", "DD-RSH-CAM relaxation, with a search for lower states, in our DFT code, 9 runs (72 atoms): 179 to 3,997 s each on 8 vCPUs (AMD EPYC, Intel Xeon).", "DD-RSH-CAM band edges of the host in our DFT code (8 atoms): 25 s on 16 vCPUs (AMD EPYC).", "DD-RSH-CAM relaxation of the host's own cell in our DFT code (8 atoms): 42 s on 8 vCPUs (AMD EPYC).", "DD-RSH-CAM band edges of the host in our DFT code (8 atoms): 39 s on 8 vCPUs (AMD EPYC).", "HSE06 single point of a reference in our DFT code, 2 runs (1 to 2 atoms): 29 to 66 s each on 8 vCPUs (AMD EPYC, Intel Xeon).", "r²SCAN single point, with a search for lower states, in our DFT code, 4 runs (72 atoms): 29 to 87 s each on 8 vCPUs (AMD EPYC, Intel Xeon).", "r²SCAN single point of a reference in our DFT code, 2 runs (1 to 2 atoms): 7 to 10 s each on 8 vCPUs (AMD EPYC, Intel Xeon)."]}